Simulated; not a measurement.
{"formula": "AgTeSe2", "space_group": "I4/mmm", "property": "orbital make-up of the electronic states", "method": {"name": "r²SCAN, with Löwdin's projections of the states", "program": "our DFT code", "known_error": "In our tests on 61 crystals, our DFT code and VASP agreed within 0.05 eV on a centre and 1 point on a share nine times in ten, but another choice of orbitals often changes a share by 10 to 60% of itself, and typically moves a centre by 0.1 eV, or by 0.3 for an early metal's d and 0.7 for a metal's p."}, "notes": ["Our DFT code projects the states on free atoms' orbitals, made orthogonal by Löwdin's method, and our own script averages over energy, so counts and shares are approximate.", "A shell's centre is the mean energy of the middle 80% of its filled states, over all its element's atoms, and its marks are the means around their 10% and 90% points. Its count includes its share of the bonds, so a formally empty shell has one too.", "Energies are from the Fermi level, and states are counted down to −12 eV, or −17 for Te 5s, Te 5p and Se 4p. A shell may have gaps between its marks, so its centre is a mean and needn't be a level. Weight in a distant band can pull a mark far out, and the centre too.", "Densities of states are of both spins, and are converged to about 5%, except beside narrow peaks and in dips. Those at the Fermi level are averaged over about 0.1 eV, so beside a steep edge they take in its tail.", "The rest of the states lies in shells that aren't named, such as most elements' outer s, or in no orbital, as between the atoms. Most metals' empty p shells aren't projected on, so their neighbours' counts and shares take in part of that weight.", "These states are calculated without spin–orbit coupling, which would split Se 4p and Te 5p."], "caution": "The crystal's structure or ground state is in some doubt; see the notes after the results.", "values": {"filled_shells": {"Ag 4d": {"electrons_per_atom": 9.8, "centre_eV": -4.09, "lower_mark_eV": -5.2, "upper_mark_eV": -2.8}, "Te 5s": {"electrons_per_atom": 1.9, "centre_eV": -11.54, "lower_mark_eV": -14.0, "upper_mark_eV": -6.8}, "Te 5p": {"electrons_per_atom": 3.9, "centre_eV": -3.51, "lower_mark_eV": -6.9, "upper_mark_eV": -0.7}, "Se 4p": {"electrons_per_atom": 4.3, "centre_eV": -3.41, "lower_mark_eV": -6.3, "upper_mark_eV": -0.8}}, "states_at_the_fermi_level_per_eV_per_atom": 0.57, "mean_states_per_eV_per_atom_in_ranges_from_the_fermi_level": {"−1.5 to 0 eV": 0.52, "−0.3 to 0 eV": 0.5, "0 to 0.3 eV": 0.4, "0 to 1.5 eV": 0.33}, "shares_at_the_fermi_level_percent": {"Se 4p": 50, "Te 5p": 32, "Ag 4d": 11, "Te 5s": 1, "the rest": 7}, "states_at_the_fermi_level_per_eV_per_atom_of_its_element": {"Ag 4d": 0.24, "Te 5s": 0.022, "Te 5p": 0.72, "Se 4p": 0.57}}, "structure": {"cell": {"a": 5.773, "c": 5.65}, "sites": [["Ag", "2a", 0, 0, 0], ["Te", "2b", 0, 0, 0.5], ["Se", "4c", 0, 0.5, 0]], "relaxed_in": "r²SCAN", "starting_structure": "a calculated one from the Alexandria database"}, "ground_state": {"method": "r²SCAN", "program": "our DFT code", "energy_above_hull_meV_per_atom": 68, "magnetic_order": "none"}, "notes_on_the_results": {"notes": ["Within 1.5 eV of the Fermi level the density of states, per eV and atom and averaged over about 0.1 eV, is highest (0.59) at −1.15 eV. Within 1.5 eV of the Fermi level it is lowest (0.26) at +1.10 eV.", "The remaining notes are on the crystal's structure and ground state.", "Another structure of this formula, one from Alexandria in space group P4/mmm, lies 18 meV per atom below the crystal."]}, "run_times": {"this_property": ["Our DFT code, r²SCAN single point with density of states (4 atoms, 9×9×9 k-mesh, 16×16×16 k-mesh for the density of states): 43 s on 4 vCPUs (Intel Xeon)."]}}